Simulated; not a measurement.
{"property": "how strain changes a hop's barrier", "host": "fcc Al", "formula": "Al", "defect": "Zr on a site of Al paired with a vacancy of Al", "symbol": "Zr_Al–v_Al", "method": "Plane-wave PAW DFT, in a supercell of 108 sites with 6×6×6 k-points, Methfessel–Paxton smearing of 0.2 eV and the defect's own symmetry, at 0 K and without vibrations, dispersion or spin–orbit coupling. The starts are the lowest form and the highest saddle of the lowest path for long-range travel that a search with elastic bands had found in r²SCAN, without strain and with an older build. That path keeps the vacancy within 4.0 Å of the guest. PBEsol relaxed the atoms to 0.005 eV/Å without strain, and to 0.01 at each strain of the series. The saddle, to twice those forces, came from a minimum-mode search on 2×2×2 k-points that tested its curvature and order once but not its ends, and was mostly followed by relaxations across that mode and our own Newton steps along it. r²SCAN and RPBE each moved the atoms again, without strain. Each method has its own lattice and elastic constants, and its cutoff's middle is 390 eV in PBEsol, 450 eV in r²SCAN and 390 eV in RPBE. Each relaxed cell was searched for lower electronic states of that symmetry. A strained one starts from the unstrained structure and magnetic order, so another form may come lower under strain. Dipoles come from the stress less the perfect supercell's, averaged over the defect's own symmetry.", "known_error": "This kind missed its check against measurements. The main methods missed five measured migration volumes, all small and four of them in metals, by 93% of their mean size on average, and one in its sign. PBEsol came within 15% on average of ten activation volumes of diffusion in Cu, Ag, Au and Al, but those are mostly the vacancy's formation. Five interstitials' anisotropies at rest in bcc metals came within 4% on average, though four were measured only as one range. No compound or saddle's anisotropy was checked. The k-mesh suits the barrier and the migration volume, in which its error mostly cancels, but is coarse for each state's own relaxation volume and dipole. ", "definitions": "Strain and stress are positive in tension. The conventional cell's a lies along x and its b in the plane of x and y, and tensors are listed as xx, yy, zz, yz, xz and xy. The elastic dipole is minus the formation energy's slope in the strain, with the atoms' chemical potentials fixed. The relaxation volume is that energy's slope in the pressure, where 1 Å³ is 6.24 meV/GPa. It's the crystal's change of volume at a fixed number of sites. An atom's listed neighbours are only its nearest, and may leave out bonds that are over about a tenth longer. So these volumes and the series leave out the new site that a vacancy's atom may take elsewhere, which its formation volume and enthalpy would include. The barrier is the saddle's energy over the lowest form's, which needn't lie beside it, and leaves out the defect's formation. The migration dipole is the saddle's less the mean over the lowest form's orientations, and a positive migration volume means that pressure raises the barrier. Under biaxial strain the crystal is a film on the named plane with a free face, and under uniaxial stress a bar along the named direction with free sides, both by linear elasticity. Slopes are for the printed orientation under each equivalent plane or direction. The series takes at each sign the one that lowers the energy most, as if the defect could turn, and does so for the form and the saddle separately, so it gives the easiest copy of this hop, which needn't be enough for long-range travel. The barrier's slopes hold only while a strain splits the lowest form's orientations by less than kT.", "notes": [], "host_crystal": {"space_group": "Fm-3m", "a_b_c_Å": {"PBEsol": [4.015, 4.015, 4.015], "r²SCAN": [3.994, 3.994, 3.994], "RPBE": [4.065, 4.065, 4.065]}, "volume_per_atom_Å3": {"PBEsol": 16.18, "r²SCAN": 15.93, "RPBE": 16.8}, "bulk_modulus_GPa": {"PBEsol": 82, "r²SCAN": 92, "RPBE": 76}, "elastic_constants_in_PBEsol_GPa": {"C11": 118, "C12": 64, "C44": 36}}, "lowest_form": {"structure_in_PBEsol": {"point_group_within_0.04_Å": "4mm", "in_words": "One Zr has 12 Al at 2.86 to 2.88 Å, and lies on a site of Al, which in the perfect crystal has 12 neighbours at a mean 2.84 Å. A site of Al, which in the perfect crystal has 12 neighbours at a mean 2.84 Å, is empty, with 12 Al at 2.78 to 2.83 Å from its middle.", "nearest_atoms_Å": ["Zr 1.99 0.00 0.00", "Al -0.06 2.00 0.00", "Al -0.06 0.00 2.00", "Al -3.94 1.98 0.00", "Al -3.94 0.00 1.98", "Al -0.06 -2.00 0.00", "Al -0.06 0.00 -2.00", "Al -3.94 -1.98 0.00", "Al -3.94 0.00 -1.98", "Al -2.01 2.00 2.00", "Al -2.01 -2.00 2.00", "Al -2.01 2.00 -2.00", "Al -2.01 -2.00 -2.00", "Al 2.01 2.03 2.03", "Al 2.01 -2.03 2.03", "Al 2.01 2.03 -2.03", "Al 2.01 -2.03 -2.03", "Al 4.05 2.02 0.00", "Al 4.05 0.00 2.02", "Al 4.05 -2.02 0.00"]}, "Bader_charges_and_volumes_in_PBEsol": "Zr +0.57 e and 17.3 Å³", "elastic_dipole_eV": {"PBEsol": [0.2, 1.1, 1.1, 0.0, 0.0, 0.0], "r²SCAN": [1.9, 3.4, 3.4, 0.0, 0.0, 0.0], "RPBE": [0.6, 1.3, 1.3, 0.0, 0.0, 0.0]}, "relaxation_volume_Å3": {"PBEsol": 1.5, "r²SCAN": 5.1, "RPBE": 2.3}}, "saddle": {"structure_in_PBEsol": {"point_group_within_0.04_Å": "mmm", "in_words": "One Zr lies between the sites, with 4 Al at 2.72 Å. A site of Al, which in the perfect crystal has 12 neighbours at a mean 2.84 Å, is empty, with 7 Al at 2.73 to 2.79 Å and 4 Al at 3.07 Å from its middle. A second has the same distances.", "nearest_atoms_Å": ["Zr 0.00 0.00 0.00", "Al 1.07 -1.07 2.26", "Al -1.07 1.07 2.26", "Al 1.07 -1.07 -2.26", "Al -1.07 1.07 -2.26", "Al -2.92 -0.98 1.95", "Al 0.98 2.92 1.95", "Al 2.92 0.98 1.95", "Al -0.98 -2.92 1.95", "Al -2.92 -0.98 -1.95", "Al 0.98 2.92 -1.95", "Al 2.92 0.98 -1.95", "Al -0.98 -2.92 -1.95", "Al -2.91 0.97 0.00", "Al -0.97 2.91 0.00", "Al 2.91 -0.97 0.00", "Al 0.97 -2.91 0.00", "Al 2.98 2.98 0.00", "Al -2.98 -2.98 0.00"]}, "Bader_charges_and_volumes_in_PBEsol": "Zr +0.63 e and 20.0 Å³", "elastic_dipole_eV": {"PBEsol": [-2.9, -2.9, 6.7, 0.0, 0.0, -1.0], "r²SCAN": [-1.5, -1.5, 8.5, 0.0, 0.0, -1.3], "RPBE": [-2.4, -2.4, 6.9, 0.0, 0.0, -0.9]}, "relaxation_volume_Å3": {"PBEsol": 0.6, "r²SCAN": 3.2, "RPBE": 1.5}}, "hop": {"largest_moves_between_its_ends": "Zr by (1.8, 1.8, 0.0) Å", "barrier_eV": {"PBEsol": 1.32, "r²SCAN": 1.34, "RPBE": 1.25}, "migration_dipole_eV": {"PBEsol": [-3.7, -3.7, 5.9, 0.0, 0.0, -1.0], "r²SCAN": [-4.4, -4.4, 5.7, 0.0, 0.0, -1.3], "RPBE": [-3.5, -3.5, 5.8, 0.0, 0.0, -0.9]}, "migration_volume_Å3": {"PBEsol": -1.0, "r²SCAN": -1.9, "RPBE": -0.8}, "slopes_of_the_barrier": {"meV_per_%_of_biaxial_strain": {"(1 1 1), (1 1 -1)": {"PBEsol": -7, "r²SCAN": -3, "RPBE": -7}, "(1 -1 -1), (1 -1 1)": {"PBEsol": 18, "r²SCAN": 29, "RPBE": 15}}, "meV_per_%_of_strain_under_uniaxial_stress": {"[1 0 0], [0 1 0]": {"PBEsol": 45, "r²SCAN": 48, "RPBE": 43}, "[0 0 1]": {"PBEsol": -85, "r²SCAN": -86, "RPBE": -83}}}, "classical_rates_with_an_assumed_prefactor_of_1e13_per_s": {"at_400_°C": {"log10_of_hops_per_s": {"PBEsol": 3.2, "r²SCAN": 3.0, "RPBE": 3.6}, "factor_at_1_GPa_of_pressure": {"PBEsol": 1.1, "r²SCAN": 1.2, "RPBE": 1.1}, "range_of_the_methods_in_decades": 0.6}}}, "agreement_of_the_methods": "Each of the defect's volumes and slopes has 3 methods. Of the 6 that aren't close to zero, they agree on every sign, and their range is a median 52% of the largest size.", "series_in_PBEsol": {"hydrostatic_pressure": {"volume_change_%": [-1.5, 0.0, 1.5], "pressure_GPa": [1.28, 0.0, -1.19], "lowest_form": {"mean_distance_from_Zr_to_its_12_nearest_Al_Å": [2.858, 2.87, 2.883], "mean_distance_from_an_empty_site_of_Al_to_its_neighbours_Å": [2.778, 2.794, 2.81]}, "saddle": {"mean_distance_from_Zr_to_its_4_nearest_Al_Å": [2.708, 2.722, 2.735], "mean_distance_from_an_empty_site_of_Al_to_its_neighbours_less_any_that_has_left_its_site_Å": [2.85, 2.864, 2.879]}, "barrier_eV": [1.307, 1.315, 1.322]}, "biaxial_strain_on_(1 1 1)_unless_another_is_named": {"strain_%": [-2.0, -1.0, 0.0, 1.0, 2.0], "stress_GPa": [-3.16, -1.48, 0.0, 1.28, 2.36], "volume_change_per_unit_strain": 1.12, "lowest_form": {"mean_distance_from_Zr_to_its_12_nearest_Al_Å": [2.848, 2.86, 2.87, 2.879, 2.887], "mean_distance_from_an_empty_site_of_Al_to_its_neighbours_Å": [2.77, 2.782, 2.794, 2.806, 2.816]}, "saddle": {"plane": ["(1 -1 -1)", "(1 -1 -1)", null, "(1 1 1)", "(1 1 1)"], "mean_distance_from_Zr_to_its_4_nearest_Al_Å": [2.709, 2.716, 2.722, 2.736, 2.751], "mean_distance_from_an_empty_site_of_Al_to_its_neighbours_less_any_that_has_left_its_site_Å": [2.844, 2.855, 2.864, 2.877, 2.889]}, "barrier_eV": [1.278, 1.297, 1.315, 1.302, 1.272]}, "uniaxial_stress_along_[1 0 0]_unless_another_is_named": {"strain_%": [-1.0, 0.0, 1.0], "stress_GPa": [-0.74, 0.0, 0.73], "volume_change_per_unit_strain": 0.3, "lowest_form": {"direction": ["[1 0 0]", null, "[0 1 0]"], "mean_distance_from_Zr_to_its_12_nearest_Al_Å": [2.867, 2.87, 2.872], "mean_distance_from_an_empty_site_of_Al_to_its_neighbours_Å": [2.791, 2.794, 2.797]}, "saddle": {"direction": ["[1 0 0]", null, "[0 0 1]"], "mean_distance_from_Zr_to_its_4_nearest_Al_Å": [2.721, 2.722, 2.729], "mean_distance_from_an_empty_site_of_Al_to_its_neighbours_less_any_that_has_left_its_site_Å": [2.861, 2.864, 2.867]}, "barrier_eV": [1.277, 1.315, 1.23]}}, "run_times": ["PBEsol relaxation and search for lower states of the perfect supercell, in the DFT code (108 atoms): 37 s on 16 vCPUs (AMD EPYC).", "PBEsol relaxation and search for lower states, in the DFT code (107 atoms): 184 s on 16 vCPUs (AMD EPYC).", "PBEsol relaxations and searches for lower states under strain of the perfect supercell, in the DFT code, 6 runs (108 atoms): 57 to 175 s each on 16 vCPUs (AMD EPYC).", "PBEsol relaxations and searches for lower states under strain, in the DFT code, 2 runs (107 atoms): 1,707 to 2,181 s each on 16 vCPUs (Intel Xeon).", "PBEsol relaxations and searches for lower states under strain, in the DFT code, in which at least one calculation stopped for want of memory (107 atoms): 812 s on 16 vCPUs (Intel Xeon).", "PBEsol relaxations and searches for lower states under strain, in the DFT code (107 atoms): 1,559 s on 32 vCPUs (Intel Xeon).", "PBEsol saddle search, in the DFT code (107 atoms): 249 s on 16 vCPUs (Intel Xeon).", "PBEsol saddle search and search for lower states, in the DFT code (107 atoms): 420 s on 16 vCPUs (Intel Xeon).", "PBEsol saddle searches and searches for lower states under strain, in the DFT code, 2 runs (107 atoms): 825 to 1,131 s each on 16 vCPUs (Intel Xeon).", "PBEsol saddle searches and searches for lower states under strain, in the DFT code, in which at least one calculation stopped for want of memory (107 atoms): 2,735 s on 16 vCPUs (Intel Xeon).", "PBEsol saddle searches and searches for lower states under strain, in the DFT code (107 atoms): 1,151 s on 32 vCPUs (AMD EPYC 9755).", "r²SCAN relaxation and search for lower states of the perfect supercell, in the DFT code (108 atoms): 38 s on 16 vCPUs (AMD EPYC).", "r²SCAN relaxation and search for lower states, in the DFT code (107 atoms): 350 s on 16 vCPUs (AMD EPYC).", "r²SCAN saddle search and search for lower states, in the DFT code (107 atoms): 477 s on 16 vCPUs (AMD EPYC).", "RPBE relaxation and search for lower states of the perfect supercell, in the DFT code (108 atoms): 37 s on 16 vCPUs (AMD EPYC).", "RPBE relaxation and search for lower states, in the DFT code (107 atoms): 533 s on 16 vCPUs (Intel Xeon).", "RPBE saddle search and search for lower states, in the DFT code (107 atoms): 188 s on 16 vCPUs (AMD EPYC)."]}